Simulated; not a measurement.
{"what": "The passage of one Co atom through monolayer 1H-WSe₂ with two neighbouring empty Se columns.", "series": ["Metals through monolayer 1H-WSe₂ with two neighbouring empty Se columns (the metal changes)", "Co through openings in monolayer 1H-WSe₂ (the opening changes)"], "method": "Plane-wave PAW DFT in our DFT code, with a smooth cutoff about 510 eV, Gaussian smearing of 0.01 eV, a dipole correction and a search for lower electronic states at each minimum and top. Structures, and every value that names no other method, are from r²SCAN+rVV10 on Γ alone, at its own lattice constant. The values of HSE06+rVV10, rev-vdW-DF2, RPBE are single points at those structures, and not their own minima or saddles. HSE06's rVV10 has our DFT code's own fitted damping. RPBE has no dispersion. Each value under energies includes the change that r²SCAN+rVV10 gave on a Γ-centred 3×3 k-mesh. The periodic cell is neutral, with one guest, and the sheet free-standing, with no substrate, metal film or field. Energies are static, with no zero-point or thermal terms, and with collinear spin and no spin–orbit coupling.", "search": "The learned potential PET-MAD-S 1.6 proposed the structures: it dropped the atom on up to ten spots of each face (or of one, where they're alike) and put it at 16 random places in the sheet, all within 3.1 Å of the defect's middle, and relaxed 14 ways through, of which 3 had their minima relaxed in DFT. The minima and tops given here were then relaxed in r²SCAN+rVV10, with every atom free and the cell fixed, the tops by a climbing elastic band. The atom was also dropped into the widest channel, and straight over the potential's best landing, in r²SCAN+rVV10 itself. The path is the lowest over all those hops, which may be joined through copies by symmetry. Hops that looked far lower than the highest weren't climbed. No path was tried on which the atom stays behind in place of one of the sheet's, so a lower route may exist.", "lab_check": "The barriers are unchecked, as we found no measured one for a metal's passage through a known opening. Against related measurements, mostly on supported sheets or bulk crystals, r²SCAN+rVV10 missed two of our marks. Taking a top under the free atom's energy plus 0.3 eV as passable, it gave 4 of 5 reported outcomes (3 of them inferred with DFT's help), but not the only one that was blocked, Au at bilayer silica. For K on graphene it gave a binding 46% (0.46 eV) stronger, and a height just over 7% lower, than those on graphite, against marks of 25% and 7%. It met our marks on 6 bond lengths in graphene's holes (1.2% off on average; 4 are EXAFS fits of N-doped carbon powders) and on adatoms' sites and magnetism (5 of 6 right, but not Co's site).", "known_errors": "The search can miss a lower path or minimum. A second one, with other random starts and twice the effort, moved 5 of 58 random cases' barriers by over 0.1 eV: one down by 0.4 eV (53%), and four up by 8 to 14%. Another learned potential led DFT to a barrier over 0.1 eV lower in 2 of 27 (by 4 to 5%), and to such a deeper minimum in 1 of 28 (by 7% of its binding). Cells about twice as large moved 10 barriers by 0.05 eV on average (1.5% of their mean, but 45% of the smallest), and their binding energies by up to 7%, though the cases that depend most on the k-mesh weren't among them. In 4 cases VASP, on the same structures, differed by up to 0.02 eV in the barrier (at most 8%) and up to 0.13 eV in the binding energy (29% of that one).", "definitions": "A minimum counts if the guest has pulled none of the sheet's atoms from its place and lies within 3.9 Å of the defect's axis, or else only where no other was found. A landing is the lowest such one that an atom dropped from that side relaxed into, which can lie within the sheet, or at which the proposed paths stopped at over 2.2 Å from the middle on that side, if the way from there has the same top. A barrier is the path's top over that landing, so it leaves out the energy to get away again afterwards. The binding energy is the free atom's and the empty sheet's, less that of the deepest minimum that counts, which needn't lie on the path. A height is over the sheet's middle plane, as that lies about the atom. The solid metal is hcp Co.", "empty_sheet": {"cell": "W27Se50", "unstrained_lattice_constant_A": 3.299, "faces_are_alike": true, "widest_straight_channel_radius_to_the_nuclei_A": 1.65, "cell_moment_muB": {"r²SCAN+rVV10": 0.0, "HSE06+rVV10": 0.0, "rev-vdW-DF2": 0.0, "RPBE": 0.0}, "highest_filled_and_lowest_empty_level_from_the_upper_vacuum_eV": {"r²SCAN+rVV10": [-5.37, -4.51], "HSE06+rVV10": [-5.61, -4.37]}, "about": "This is the lowest form that was found from starts near the plain cut. One whose atoms have hopped to other sites could be lower.", "largest_move_as_the_opening_relaxed_A": 0.38}, "free_atom_moment_muB": {"r²SCAN+rVV10": 3.0, "HSE06+rVV10": 3.0, "rev-vdW-DF2": 3.0, "RPBE": 3.0}, "outcome": "In r²SCAN+rVV10 the cell's moment is 3 μB at the upper landing and 1 at the top, so the barrier assumes that the spin changes freely on the way. In r²SCAN+rVV10 the opening holds the atom 2.4 eV more tightly than the perfect sheet does, so getting away costs more than passing.", "energies": {"barrier_from_above_eV": {"r²SCAN+rVV10": 0.82, "HSE06+rVV10": 1.26, "rev-vdW-DF2": 0.51, "RPBE": 0.76}, "binding_energy_eV": {"r²SCAN+rVV10": 4.07, "HSE06+rVV10": 3.45, "rev-vdW-DF2": 4.09, "RPBE": 3.23}, "top_over_the_free_atom_eV": {"r²SCAN+rVV10": -3.25, "HSE06+rVV10": -2.2, "rev-vdW-DF2": -3.57, "RPBE": -2.47}, "deepest_minimum_over_the_solid_metal_eV": {"r²SCAN+rVV10": 0.82}, "top_over_the_solid_metal_eV": {"r²SCAN+rVV10": 1.65}, "deepest_minimum_over_an_adatom_on_the_perfect_sheet_eV": {"r²SCAN+rVV10": -2.36, "HSE06+rVV10": -2.66, "rev-vdW-DF2": -2.02, "RPBE": -1.93}, "top_over_an_adatom_on_the_perfect_sheet_eV": {"r²SCAN+rVV10": -1.53, "HSE06+rVV10": -1.41, "rev-vdW-DF2": -1.5, "RPBE": -1.17}}, "agreement": {"barrier_from_above": "The 4 functionals span 0.75 eV (91% of r²SCAN+rVV10's value), and agree on the sign.", "binding_energy": "The 4 functionals span 0.86 eV (21% of r²SCAN+rVV10's value), and agree on the sign.", "top_over_the_free_atom": "The 4 functionals span 1.37 eV (42% of r²SCAN+rVV10's value), and agree on the sign."}, "rates": {"about": "log₁₀ of the passages a second of an atom at the upper landing, by Arrhenius's law with an assumed, and not calculated, attempt frequency of 10¹³ per second. It leaves out getting away on the far side, and the atom's leaving by easier ways.", "at_100_C": {"r²SCAN+rVV10": 1.9, "HSE06+rVV10": -4.0, "rev-vdW-DF2": 6.1, "RPBE": 2.7, "spread_in_decades": 10.1}, "at_400_C": {"r²SCAN+rVV10": 6.9, "HSE06+rVV10": 3.6, "rev-vdW-DF2": 9.2, "RPBE": 7.3, "spread_in_decades": 5.6}}, "landing_from_above": {"height_A": 1.45, "nearest_neighbours_A": {"W": [2.43, 2.43, 2.54], "Se": [2.48]}, "guest_hirshfeld_moment_muB": 2.03, "guest_bader_charge_e": 0.06, "largest_move_of_a_sheet_atom_A": 0.5, "cell_moment_muB": {"r²SCAN+rVV10": 3.0, "HSE06+rVV10": 3.0, "rev-vdW-DF2": 3.0, "RPBE": 3.0}, "highest_filled_and_lowest_empty_level_from_the_upper_vacuum_eV": {"r²SCAN+rVV10": [-5.1, -4.51], "HSE06+rVV10": [-5.43, -4.39]}}, "top_of_the_path": {"height_A": -0.0, "nearest_neighbours_A": {"W": [2.22, 2.26, 2.46, 2.76], "Se": [2.6]}, "guest_hirshfeld_moment_muB": 1.02, "guest_bader_charge_e": -0.34, "sheet_bonds_opened": ["W–W from 2.80 to 3.43 Å"], "largest_move_of_a_sheet_atom_A": 0.9, "cell_moment_muB": {"r²SCAN+rVV10": 1.0, "HSE06+rVV10": 1.0, "rev-vdW-DF2": 1.0, "RPBE": 1.0}, "highest_filled_and_lowest_empty_level_from_the_upper_vacuum_eV": {"r²SCAN+rVV10": [-5.21, -4.91], "HSE06+rVV10": [-5.49, -4.89]}, "energy_of_bending_the_sheet_alone_eV": 2.31}, "path": {"about": "From above to below, in r²SCAN+rVV10, without the finer mesh. Energies count from the landing from above, and the images' include the smearing's entropy.", "steps": [{"minimum_eV": 0.0, "height_A": 1.45, "nearest_neighbours_A": {"W": [2.43, 2.43, 2.54], "Se": [2.48]}}, {"hop": "climbed", "top_eV": 0.83, "images_height_A": [1.45, 1.12, 0.76, 0.27, -0.0, -0.08, -0.57, -1.09, -1.45], "images_eV": [0.0, 0.05, 0.4, 0.62, 0.83, 0.8, 0.5, 0.07, 0.0], "images_cell_moment_muB": [3.0, 3.0, 3.0, 1.0, 1.0, 1.0, 1.0, 3.0, 3.0]}, {"minimum_eV": 0.0, "height_A": -1.45, "nearest_neighbours_A": {"W": [2.43, 2.43, 2.54], "Se": [2.48]}}], "crosses_this_far_from_the_axis_A": 1.6, "higher_paths_tops_eV": [1.03]}, "structures": {"about": "Cartesian positions in Å, from r²SCAN+rVV10, of the guest and of 24 of the sheet's atoms about its way.", "cell": [[14.846, 8.572, 0.0], [-14.846, 8.572, 0.0], [0.0, 0.0, 17.0]], "empty": ["W 4.07 -3.30 0.00", "W 2.13 -0.62 0.00", "Se 3.93 -1.40 1.64", "Se 3.93 -1.40 -1.64", "Se -3.95 1.44 1.66", "Se -3.95 1.44 -1.66", "W -0.66 -0.38 0.00", "W -2.23 2.23 0.00", "W 0.53 2.15 0.00", "Se 2.18 1.26 1.67", "Se 2.18 1.26 -1.67", "Se 0.76 4.10 1.64", "Se 0.76 4.10 -1.64", "W 3.99 2.30 0.00", "W -2.34 -3.18 0.00", "Se -0.73 -4.14 1.66", "Se -0.73 -4.14 -1.66", "W 0.82 -3.04 0.00", "Se 2.39 -4.18 1.64", "Se 2.39 -4.18 -1.64", "Se -4.03 -4.21 1.64", "W -3.93 -0.43 0.00", "Se -2.17 -1.25 1.72", "Se -2.17 -1.25 -1.72"], "landing_from_above": ["Co 0.22 -1.45 1.44", "W 4.12 -3.35 0.01", "W 2.25 -0.75 0.08", "Se 4.02 -1.46 1.70", "Se 3.97 -1.45 -1.63", "Se -4.02 1.47 1.64", "Se -4.02 1.47 -1.68", "W -0.87 0.06 -0.12", "W -2.32 2.31 -0.02", "W 0.52 2.27 0.03", "Se 2.19 1.26 1.68", "Se 2.12 1.20 -1.60", "Se 0.75 4.18 1.69", "Se 0.76 4.14 -1.65", "W 3.96 2.28 0.02", "W -2.34 -3.17 0.01", "Se -0.71 -4.15 1.67", "Se -0.71 -4.15 -1.64", "W 1.00 -3.24 0.01", "Se 2.50 -4.31 1.68", "Se 2.51 -4.28 -1.70", "Se -4.03 -4.20 1.64", "W -4.00 -0.42 -0.03", "Se -2.23 -1.17 1.67", "Se -2.25 -1.24 -1.73"], "top_of_the_path": ["Co -0.06 -1.62 -0.03", "W 4.05 -3.37 0.01", "W 2.20 -0.65 0.01", "Se 3.92 -1.44 1.66", "Se 3.92 -1.44 -1.64", "Se -4.04 1.47 1.65", "Se -4.05 1.49 -1.67", "W -1.05 0.42 -0.17", "W -2.42 2.48 0.00", "W 0.56 2.41 0.02", "Se 2.20 1.30 1.63", "Se 2.18 1.30 -1.61", "Se 0.75 4.24 1.71", "Se 0.76 4.22 -1.67", "W 3.99 2.31 0.01", "W -2.30 -3.23 -0.02", "Se -0.75 -4.31 1.68", "Se -0.74 -4.32 -1.69", "W 0.97 -3.58 0.00", "Se 2.53 -4.38 1.75", "Se 2.53 -4.39 -1.74", "Se -3.99 -4.20 1.63", "W -3.97 -0.42 -0.02", "Se -2.04 -1.15 1.59", "Se -2.13 -1.22 -1.76"]}, "run_times": ["relaxation with r²SCAN+rVV10 in our DFT code (3 atoms): 8 s on 8 vCPUs (AMD EPYC).", "starting structures, relaxed by the learned potential PET-MAD-S 1.6 (77 atoms): 65 s on 4 vCPUs (AMD EPYC).", "r²SCAN+rVV10 relaxations in our DFT code, with searches for lower electronic states, 23 runs (77 to 78 atoms): 145 to 3,168 s each on 16 vCPUs (AMD EPYC, Intel Xeon).", "a search for resting places and paths, by the learned potential PET-MAD-S 1.6 (78 atoms): 1,378 s on 8 vCPUs (AMD EPYC).", "r²SCAN+rVV10 climbing elastic band in our DFT code, with a search for lower electronic states at its top, 3 runs (78 atoms): 2,527 to 4,657 s each on 16 vCPUs (AMD EPYC).", "single points in our DFT code, with searches for lower electronic states, by r²SCAN+rVV10, rev-vdW-DF2, RPBE, 4 runs (1 to 78 atoms): 174 to 1,597 s each on 16 vCPUs (AMD EPYC).", "HSE06+rVV10 single point in our DFT code, started from r²SCAN+rVV10's, with searches for lower electronic states, 4 runs (1 to 78 atoms): 36 to 76 s each on one H200.", "single points in our DFT code, with searches for lower electronic states, by r²SCAN+rVV10 (77 atoms): 939 s on 16 vCPUs (AMD EPYC).", "r²SCAN+rVV10 relaxation of the solid metal in our DFT code (2 atoms): 12 s on 8 vCPUs (AMD EPYC)."]}